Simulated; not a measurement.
{"formula": "Li3Tb2YSe6", "space_group": "C2/m", "property": "electric field gradients and quadrupole couplings", "method": {"name": "r²SCAN", "program": "our DFT code", "known_error": "In our tests on 74 crystals, 83 quadrupole couplings of various elements lay typically 10% from the measured ones, and within 25% four times in five, though small ones can be far off."}, "notes": ["The gradients are for atoms at rest. Vzz is the tensor's principal value of largest size. A coupling is the size of eQVzz/h, for the isotope's tabulated quadrupole moment Q (Stone, IAEA, INDC(NDS)-0833, 2021). A site's number counts its element's sites in the structure's order.", "Any hyperfine field from the 4f moments of Tb is left out.", "The remaining notes are on the crystal's structure and ground state.", "Tb is calculated as trivalent, with its 4f electrons held in the core, so their moment and levels are left out. Its PAW file is pslibrary's, regenerated with an added f projector that was set by agreement with VASP.", "The gap in r²SCAN is typically 20 to 30% too narrow, by our tests."], "caution": "Some of these results are doubtful; see the notes after them.", "structure": {"cell": {"a": 7.051, "b": 12.211, "c": 6.906, "beta": 109.9}, "sites": [["Li", "2a", 0, 0, 0], ["Li", "4g", 0, 0.3337, 0], ["Tb", "4h", 0, 0.1667, 0.5], ["Y", "2d", 0, 0.5, 0.5], ["Se", "4i", 0.2513, 0, 0.7519], ["Se", "8j", 0.2496, 0.1663, 0.2479]], "relaxed_in": "r²SCAN", "starting_structure": "a calculated one from the Alexandria database"}, "values": {"sites": {"Li1": {"Vzz_1e21_V_per_m2": 0.016, "asymmetry": 0.17, "Vzz_axis": "at 60° to its shortest bond (to Se)", "isotope": "7Li", "quadrupole_coupling_size_MHz": 0.015, "highest_NQR_line_MHz": 0.008}, "Li2": {"Vzz_1e21_V_per_m2": 0.015, "asymmetry": 0.11, "Vzz_axis": "at 54° to its shortest bond (to Se)", "isotope": "7Li", "quadrupole_coupling_size_MHz": 0.014, "highest_NQR_line_MHz": 0.007}, "Tb": {"Vzz_1e21_V_per_m2": null}, "Y": {"Vzz_1e21_V_per_m2": 0.4, "asymmetry": 0.04}, "Se1": {"Vzz_1e21_V_per_m2": 0.48, "asymmetry": 0.91}, "Se2": {"Vzz_1e21_V_per_m2": 0.48, "asymmetry": 0.87}}}, "ground_state": {"method": "r²SCAN", "program": "our DFT code", "energy_above_hull_meV_per_atom": 0, "magnetic_order_without_4f_moments": "none"}, "notes_on_the_results": {"notes": ["In 10²¹ V/m², Vzz comes out as +0.97 (asymmetry 0.01) at Tb. That isn't given as a value, since the 4f electrons are frozen as a round shell, which leaves out their own gradient.", "Where the asymmetry is near 1, Vzz's sign and axis say little."]}, "run_times": {"this_property": ["Our DFT code, r²SCAN single point with electric field gradients (12 atoms, 135 k-points): 11 s on 4 vCPUs (AMD EPYC)."]}}